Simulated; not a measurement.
{"formula": "Rb2PrPuO6", "space_group": "Fm-3m", "property": "relaxed structure and formation energy", "method": {"name": "r²SCAN", "program": "our DFT code", "known_error": "On compounds of Pa to Cm in our tests, with or without rVV10, it missed over 50 measured formation enthalpies by 0.07 to 0.08 eV per atom and 147 volumes by 2.2% on average."}, "notes": ["A learned potential took the relaxation's first steps, and DFT finished it. No distortion of lower symmetry was looked for, except any that an order of spins or orbitals brings, so the crystal may be unstable against one.", "The values with spin–orbit coupling rest on a further run, with no atom moved and the spins started along c. All the others leave it out.", "The hull is built from a list of measured and predicted phases of these elements, in the same method. Most of those were relaxed by a learned potential and then loosely by DFT, which in a few left the potential's cell as it was.", "The density takes Pu's mass number as 244.", "The formation energy is relative to bcc Rb, double hcp Pr, distorted δ-Pu (not its usual form, antiferromagnetic in r²SCAN, unlike the real metal) and O₂ molecules.", "Our list of phases has no other structure of this formula, so none was compared.", "Pr is calculated as trivalent, with its 4f electrons held in the core, so their moment and levels are left out. Its PAW file is pslibrary's, regenerated with an added f projector that was set by agreement with VASP.", "A partly filled 5f shell has several states in r²SCAN, and a calculation can end in one that is up to 0.1 eV per atom above the lowest, with another gap and another ranking of the magnetic orders.", "The moments on plutonium are the spins alone, without the orbital moment, which opposes the spin and is usually as large or larger. The real moments on plutonium, and their order, may be quite different, or they may vanish.", "Plutonium has no stable isotope, so this crystal is radioactive.", "Its gap is called direct or indirect in the zone of the magnetic cell, which is twice as large as the crystal's primitive cell and folds its bands. r²SCAN puts the filled 5f levels of plutonium too high and the empty ones too low, so the real gap may be much wider than r²SCAN's, as it was by 1.5 to 2 eV in our tests of three dioxides.", "The formation energy isn't corrected for spin–orbit coupling.", "With spin–orbit coupling a gap in r²SCAN is usually too narrow, so it needn't be nearer the real one than the gap without.", "Its values with spin–orbit coupling are our DFT code's without it, plus the changes that VASP finds in r²SCAN, since our DFT code can't add it with our PAW files that hold 4f electrons in the core.", "r²SCAN can choose the wrong magnetic order, or give one to a crystal that really has none."], "values": {"formation_energy_eV_per_atom": -2.649, "energy_above_hull_meV_per_atom": 0, "band_gap_eV": 2.16, "gap_is_direct": false, "least_direct_gap_eV": 2.2, "density_g_per_cm3": 6.39, "volume_Å3_per_atom": 16.94, "magnetic_order_without_4f_moments": "antiferromagnetic", "kind_of_order_is_decided_in_this_method": true, "net_moment_without_4f_moments_μB_per_formula_unit": 0.0, "band_gap_with_spin_orbit_eV": 1.58, "dimensions_of_bonding": 3, "is_polar": false, "nearest_neighbours_Å": {"Pu–O": 2.01, "Pr–O": 2.38, "Rb–O": 3.11}, "neighbours": {"Rb": "12 O at 3.11 Å [RbO₁₂ cuboctahedron]", "Pr": "6 O at 2.38 Å [PrO₆ octahedron]", "Pu": "6 O at 2.01 Å [PuO₆ octahedron]", "O": "1 Pu at 2.01 Å, 1 Pr at 2.38 Å and 4 Rb at 3.11 Å"}, "shortest_distances_of_other_pairs_Å": {"Rb–Pr": 3.8, "Rb–Pu": 3.8}, "lowest_mixture_of_other_formulas": [{"formula": "Rb2PuO4", "space_group": "I4/mmm", "share_of_atoms": 0.7, "formation_energy_eV_per_atom": -2.46, "structure_is_from": "the Materials Project"}, {"formula": "Pr2O2(O2)", "space_group": "C2/m", "share_of_atoms": 0.3, "formation_energy_eV_per_atom": -3.027, "structure_is_by_analogy": true}], "energy_above_that_mixture_meV_per_atom": -19}, "structure": {"cell": {"a": 8.784}, "sites": [["Rb", "8c", 0.25, 0.25, 0.25], ["Pr", "4a", 0, 0, 0], ["Pu", "4b", 0.5, 0.5, 0.5], ["O", "24e", 0.2714, 0, 0]], "relaxed_in": "r²SCAN", "before_relaxation": {"source": "a calculated one from the Alexandria database", "space_group": "Fm-3m", "cell": {"a": 8.855}, "sites": [["Rb", "8c", 0.25, 0.25, 0.25], ["Pr", "4a", 0, 0, 0], ["Pu", "4b", 0.5, 0.5, 0.5], ["O", "24e", 0.2708, 0, 0]]}}, "notes_on_the_results": {"notes": ["Through its 6 O, Pr shares corners with 6 Pu. Through its 6 O, Pu shares corners with 6 Pr. That count leaves out Rb.", "Holding 4f in the core leaves false steps in formation energy from one lanthanide to the next. In our tests against measurement, and relative to La₂O₃, the sesquioxides in plain r²SCAN are bound too weakly by 0.4 eV for each Pr, 0.25 for Nd and 0.1 for Sm, and too strongly by up to 0.1 for Tb to Er and 0.2 for Tm. Gd's and Lu's, with 4f in the valence, are 0.15 and 0.2 too weak on that scale. The steps are smaller in alloys. The energy above the hull mostly cancels these steps. A frozen 4f shell overstates the lanthanides' contraction. In our r²SCAN tests against measured cells, insulators' volumes were typically 2% too large with Pr or Nd and 1 to 2% too small with Dy to Tm, against 0.5% too large with Y, La or Lu. Pr's filled 4f level can really lie above the anions' bands, and narrow the gap greatly. Pr₂O₃'s measured optical gap is 3.9 eV (quoted by Boust et al., arXiv:2110.00400), while in our test HSE06 gave 5.3 with Pr's 4f shell frozen. Pr is really tetravalent in oxides such as PrO₂, but is held trivalent here. By this crystal's formula, its anions need more than three electrons from each Pr, so it may really hold Pr⁴⁺, with another gap, a smaller volume and a lower energy.", "In VASP's r²SCAN, the gap with spin–orbit coupling is 1.60 eV, against 2.18 eV without it. Its band edges weren't searched for again with spin–orbit coupling, so its gap with that may be too wide."]}, "run_times": {"relaxation_and_ground_state": ["The learned potential PET-OMat, first guess at the structure, which DFT may not use (10 atoms): 12 s on 4 vCPUs (AMD EPYC).", "Our DFT code, r²SCAN single point, 7 runs: from 8 s (10 atoms, 4×4×4 k-mesh, light settings) to 46 s (10 atoms, 4×4×4 k-mesh, spin-polarised) on 4 vCPUs (Intel Xeon), summing to 2.8 min.", "Our DFT code, r²SCAN single point, 3 runs (20 atoms, spin-polarised): from 16 s (108 k-points) to 29 s (32 k-points, light settings) on 16 vCPUs (Intel Xeon), summing to 63 s.", "Our DFT code, r²SCAN relaxation (10 atoms, 4×4×4 k-mesh, spin-polarised, 4 steps): 24 s on 4 vCPUs (Intel Xeon).", "Our DFT code, r²SCAN single point with band energies, 3 runs (20 atoms, 108 k-points, spin-polarised): from 22 s (bands at 30 k-points) to 45 s (bands at 65 k-points) on 16 vCPUs (Intel Xeon), summing to 94 s."]}}